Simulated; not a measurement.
{"formula": "Cd4As2I3", "space_group": "Pa-3", "property": "formation and cohesive energy", "units": {"formation energy": "eV per atom", "cohesive energy": "eV per atom"}, "notes": ["The measured volume is a single paper's, mostly at room temperature, and other papers' can differ from it by 1 or 2%.", "These energies are for 0 K, without zero-point motion, and without spin–orbit coupling unless their method names it.", "The starting structure is a measured one from the Crystallography Open Database, with 72 atoms in the primitive cell.", "A method without structure_from relaxed the crystal itself. Its time sums all of its runs on this crystal, with any search of magnetic orders. A method with structure_from starts from that ground state, whose runs its time leaves out, and so does one with relaxed_again_from, which then relaxes the crystal by its own method. Runs on elements and free atoms, which many crystals share, are mostly left out too. Machines differ, so like runs' times can differ severalfold. K-points are counted before symmetry."], "calculated": {"the local density approximation": [{"method": "LDA", "program": "our DFT code", "notes": ["Its PAW files were made for PBE, and in tests two programs' LDA formation energies typically differed by 0.01 eV per atom, and by 0.02 in oxides."], "values": {"formation energy": -0.301}, "volume_above_measured_percent": -4.9, "vCPU_hours": 0.88, "longest_run": "Our DFT code, LDA single point (72 atoms, 4 k-points, spin-polarised): 73 s on 4 vCPUs (AMD EPYC)"}], "GGAs": [{"method": "AM05", "program": "VASP 6.6.1", "values": {"formation energy": -0.316}, "volume_above_measured_percent": 1.6}, {"method": "BLYP", "program": "our DFT code", "values": {"formation energy": -0.4}, "volume_above_measured_percent": 17.1, "vCPU_hours": 1.6, "longest_run": "Our DFT code, BLYP single point with band energies (72 atoms, 3×3×3 k-mesh, bands at 18 k-points): 2.1 min on 16 vCPUs (Intel Xeon)"}, {"method": "PBE", "program": "VASP 6.6.1", "values": {"formation energy": -0.366}, "volume_above_measured_percent": 7.1}, {"method": "PBE", "program": "our DFT code", "values": {"formation energy": -0.367}, "volume_above_measured_percent": 7.1, "vCPU_hours": 0.55, "longest_run": "Our DFT code, PBE single point with band energies (72 atoms, 4 k-points, bands at 6 k-points): 29 s on 16 vCPUs (AMD EPYC)"}, {"method": "PBEsol", "program": "our DFT code", "values": {"formation energy": -0.319}, "volume_above_measured_percent": -0.8, "vCPU_hours": 0.66, "longest_run": "Our DFT code, PBEsol single point with band energies (72 atoms, 4 k-points, bands at 7 k-points): 49 s on 16 vCPUs (Intel Xeon)"}, {"method": "PBEsol", "program": "VASP 6.6.1", "values": {"formation energy": -0.317}, "volume_above_measured_percent": -0.7}, {"method": "revPBE", "program": "our DFT code", "values": {"formation energy": -0.359}, "volume_above_measured_percent": 12.1, "vCPU_hours": 1.1, "longest_run": "Our DFT code, revPBE single point with band energies (72 atoms, 4 k-points, bands at 24 k-points): 1.9 min on 16 vCPUs (Intel Xeon)"}, {"method": "RPBE", "program": "our DFT code", "values": {"formation energy": -0.364}, "volume_above_measured_percent": 14.1, "vCPU_hours": 1.4, "longest_run": "Our DFT code, RPBE single point with band energies (72 atoms, 4 k-points, bands at 24 k-points): 2.5 min on 16 vCPUs (AMD EPYC)"}], "GGAs with dispersion forces": [{"method": "BEEF-vdW", "program": "VASP 6.6.1", "values": {"formation energy": -0.378}, "volume_above_measured_percent": 10.3}, {"method": "optB86b-vdW", "program": "VASP 6.6.1", "values": {"formation energy": -0.337}, "volume_above_measured_percent": 1.7}, {"method": "optB88-vdW", "program": "VASP 6.6.1", "values": {"formation energy": -0.366}, "volume_above_measured_percent": 4.2}, {"method": "PBE+D3", "program": "our DFT code", "values": {"formation energy": -0.315}, "volume_above_measured_percent": 0.4, "vCPU_hours": 1.1, "longest_run": "Our DFT code, PBE+D3 single point with band energies (72 atoms, 4 k-points, bands at 25 k-points): 2.0 min on 16 vCPUs (Intel Xeon)"}, {"method": "rev-vdW-DF2", "program": "VASP 6.6.1", "values": {"formation energy": -0.344}, "volume_above_measured_percent": 2.5}, {"method": "revPBE+D3", "program": "our DFT code", "values": {"formation energy": -0.287}, "volume_above_measured_percent": -1.9, "vCPU_hours": 1.1, "longest_run": "Our DFT code, revPBE+D3 single point (72 atoms, 3×3×3 k-mesh): 67 s on 16 vCPUs (AMD EPYC)"}, {"method": "rVV10", "program": "VASP 6.6.1", "values": {"formation energy": -0.348}, "volume_above_measured_percent": 6.3}, {"method": "vdW-DF-cx", "program": "VASP 6.6.1", "values": {"formation energy": -0.315}, "volume_above_measured_percent": -0.5}, {"method": "vdW-DF2", "program": "VASP 6.6.1", "values": {"formation energy": -0.392}, "volume_above_measured_percent": 17.3}, {"method": "vdW-DF3-opt2", "program": "VASP 6.6.1", "values": {"formation energy": -0.337}, "volume_above_measured_percent": 1.6}], "meta-GGAs": [{"method": "LAK", "program": "VASP 6.6.1", "values": {"formation energy": -0.523}, "volume_above_measured_percent": 10.8}, {"method": "MS2", "program": "VASP 6.6.1", "values": {"formation energy": -0.312}, "volume_above_measured_percent": 1.0}, {"method": "OFR2", "program": "VASP 6.6.1", "notes": ["In our tests this functional took one or more elements, which it isn't run on, to energies that seem too low by over 0.1 eV per atom. A compound could do the same."], "values": {"formation energy": -0.403}, "volume_above_measured_percent": -0.1}, {"method": "r²SCAN", "program": "our DFT code", "values": {"formation energy": -0.472, "cohesive energy": 2.0}, "volume_above_measured_percent": 3.4, "vCPU_hours": 0.9, "longest_run": "Our DFT code, r²SCAN single point with band energies (72 atoms, 4 k-points, bands at 6 k-points): 58 s on 16 vCPUs (Intel Xeon)", "notes_on_the_results": {"notes": ["Its formation energy is from hcp Cd (space group P6_3/mmc), black As (space group Cmce, not its usual form) and solid I₂ (space group Cmce)."]}}, {"method": "r²SCAN", "program": "VASP 6.6.1", "values": {"formation energy": -0.473, "cohesive energy": 2.0}, "volume_above_measured_percent": 3.3, "notes_on_the_results": {"notes": ["Its formation energy is from hcp Cd (space group P6_3/mmc), black As (space group Cmce, not its usual form) and solid I₂ (space group Cmce)."]}}, {"method": "r²SCAN+D3", "program": "our DFT code", "values": {"formation energy": -0.452}, "volume_above_measured_percent": 0.8, "vCPU_hours": 1.2, "longest_run": "Our DFT code, r²SCAN+D3 single point with band energies (72 atoms, 4 k-points, bands at 25 k-points): 85 s on 16 vCPUs (AMD EPYC)"}, {"method": "r²SCAN+D4", "program": "our DFT code", "values": {"formation energy": -0.463}, "volume_above_measured_percent": 1.6, "vCPU_hours": 1.3, "longest_run": "Our DFT code, r²SCAN+D4 single point with band energies (72 atoms, 4 k-points, bands at 11 k-points): 86 s on 16 vCPUs (Intel Xeon)"}, {"method": "r²SCAN+rVV10", "program": "our DFT code", "values": {"formation energy": -0.448, "cohesive energy": 2.2}, "volume_above_measured_percent": 0.6, "vCPU_hours": 1.2, "longest_run": "Our DFT code, r²SCAN+rVV10 single point with band energies (72 atoms, 4 k-points, bands at 25 k-points): 76 s on 16 vCPUs (AMD EPYC)"}, {"method": "SCAN", "program": "VASP 6.6.1", "values": {"formation energy": -0.417}, "volume_above_measured_percent": 2.3}, {"method": "r²SCAN+rVV10, corrected for spin–orbit coupling", "program": "our DFT code", "structure_from": "r²SCAN+rVV10", "spin_orbit_shift_from": {"formation energy": "r²SCAN+rVV10+SOC in our DFT code"}, "values": {"formation energy": -0.44}, "vCPU_hours": 0.83, "longest_run": "Our DFT code, r²SCAN+rVV10+SOC single point with band energies (72 atoms, 4 k-points, bands at 6 k-points): 3.1 min on 16 vCPUs (AMD EPYC)"}, {"method": "r²SCAN, corrected for spin–orbit coupling", "program": "our DFT code", "structure_from": "r²SCAN", "spin_orbit_shift_from": {"formation energy": "r²SCAN+SOC in our DFT code"}, "values": {"formation energy": -0.463}, "vCPU_hours": 0.68, "longest_run": "Our DFT code, r²SCAN+SOC single point with band energies (72 atoms, 4 k-points, bands at 4 k-points): 2.6 min on 16 vCPUs (AMD EPYC)", "notes_on_the_results": {"notes": ["Its formation energy is from hcp Cd (space group P6_3/mmc), black As (space group Cmce, not its usual form) and solid I₂ (space group Cmce)."]}}], "hybrid functionals": [{"method": "B3LYP", "program": "our DFT code", "values": {"formation energy": -0.489}, "volume_above_measured_percent": 11.9, "vCPU_hours": 5.3, "longest_run": "Our DFT code, B3LYP relaxation (72 atoms, 1 k-point, 6 steps): 4.5 min on 32 vCPUs (Intel Xeon)"}, {"method": "HSE06", "program": "our DFT code", "values": {"formation energy": -0.457}, "volume_above_measured_percent": 4.6, "vCPU_hours": 4.4, "longest_run": "Our DFT code, HSE06 single point (72 atoms, 4 k-points): 3.1 min on 32 vCPUs (Intel Xeon)"}, {"method": "HSE06+D3", "program": "our DFT code", "values": {"formation energy": -0.399}, "volume_above_measured_percent": -2.6, "vCPU_hours": 5.2, "longest_run": "Our DFT code, HSE06 single point with band energies (72 atoms, 4 k-points, bands at 1 k-point): 3.1 min on 32 vCPUs (Intel Xeon)"}, {"method": "HSEsol", "program": "our DFT code", "values": {"formation energy": -0.432}, "volume_above_measured_percent": -0.4, "vCPU_hours": 336, "longest_run": "Our DFT code, HSEsol single point with band energies, unfinished (72 atoms, 4 k-points, bands at 1 k-point): 10 h on 32 vCPUs (AMD EPYC)"}, {"method": "PBE0", "program": "our DFT code", "values": {"formation energy": -0.467}, "volume_above_measured_percent": 4.2, "vCPU_hours": 3.7, "longest_run": "Our DFT code, r²SCAN relaxation (72 atoms, 3×3×3 k-mesh, 6 steps): 1.9 min on 16 vCPUs (Intel Xeon)"}, {"method": "r²SCAN0", "program": "our DFT code", "values": {"formation energy": -0.545}, "volume_above_measured_percent": 2.4, "vCPU_hours": 4.6, "longest_run": "Our DFT code, r²SCAN0 single point (72 atoms, 4 k-points): 2.5 min on 32 vCPUs (AMD EPYC)"}, {"method": "r²SCANh", "program": "our DFT code", "values": {"formation energy": -0.503}, "volume_above_measured_percent": 3.0, "vCPU_hours": 4.0, "longest_run": "Our DFT code, r²SCANh relaxation (72 atoms, 1 k-point, 6 steps): 2.5 min on 32 vCPUs (Intel Xeon)"}, {"method": "HSE06, corrected for spin–orbit coupling", "program": "our DFT code", "structure_from": "HSE06", "spin_orbit_shift_from": {"formation energy": "r²SCAN+SOC in our DFT code"}, "values": {"formation energy": -0.448}, "vCPU_hours": 5.9, "longest_run": "Our DFT code, HSE06+SOC single point (72 atoms, 4 k-points): 10 min on 32 vCPUs (AMD EPYC)"}]}, "without_a_value": [{"methods": ["HSE06 in VASP"], "why": "It gave no result. The cell is over our size limit for HSE06 in VASP, which counts its volume, electrons and k-points."}, {"methods": ["r²SCAN in ABINIT"], "why": "It gave no result. The electrons did not reach self-consistency."}, {"methods": ["revTPSS in VASP", "r²SCAN-L in VASP"], "why": "It gave no result. It was stopped before it finished."}]}